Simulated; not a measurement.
{"formula": "HfPdSn", "space_group": "F-43m", "property": "relaxed structure and ground state", "method": {"name": "vdW-DF2", "program": "VASP 6.6.1", "in_general": "The crystal is relaxed with density functional theory in VASP, a plane-wave PAW code, using vdW-DF2, a nonlocal van der Waals functional, with spin. DFT starts from a learned potential's guess (PET-MAD or PET-OMat) where that lies near the starting structure, and from the starting structure too where the guess goes far. A few collinear magnetic orders are tried wherever a moment survives, and the relaxation keeps the starting symmetry unless such an order lowers it. All this is at 0 K, for perfectly ordered crystals, without zero-point energy, spin–orbit coupling or a Hubbard U. VASP gives the energies, forces and stresses, and our own optimiser moves the atoms and the cell, with the stress corrected for the finite cutoff."}, "values": {"volume_Å3_per_atom": 23.09, "density_g_per_cm3": 9.68, "formation_energy_eV_per_atom": -0.537, "band_gap_eV": 0.36, "least_direct_gap_eV": 1.16, "magnetic_order": "none"}, "structure": {"cell": {"a": 6.519}, "sites": [["Hf", "4a", 0, 0, 0], ["Pd", "4c", 0.25, 0.25, 0.25], ["Sn", "4b", 0.5, 0.5, 0.5]], "relaxed_in": "vdW-DF2", "starting_structure": "a measured one from the Crystallography Open Database", "before_relaxation": {"space_group": "F-43m", "cell": {"a": 6.299}, "sites": [["Hf", "4a", 0, 0, 0], ["Pd", "4c", 0.25, 0.25, 0.25], ["Sn", "4b", 0.5, 0.5, 0.5]]}}, "measured": ["Measured at an unlisted temperature: a = 6.299 Å (Marazza et al., Journal of the Less-Common Metals 39, 341, 1975; COD 1527754). The relaxed volume is 10.8% larger."], "notes_on_the_results": {"notes": ["Relaxed HfPdSn: space group F-43m, 3 atoms in the primitive cell, 23.09 Å³ per atom, 9.68 g/cm³", "Neighbours: Hf has 4 Pd at 2.82 Å and 6 Sn at 3.26 Å. Pd has 4 Hf at 2.82 Å and 4 Sn at 2.82 Å. Sn has 4 Pd at 2.82 Å and 6 Hf at 3.26 Å.", "Formation energy: −0.537 eV per atom, from hcp Hf (space group P6_3/mmc), fcc Pd (space group Fm-3m, ferromagnetic in vdW-DF2, unlike the real metal) and grey Sn (space group Fd-3m).", "Magnetism: no moments survive from a start with parallel spins.", "Band gap (vdW-DF2): 0.36 eV, indirect, from Γ to X. The least direct gap is 1.16 eV, at X."]}, "run_times": {"this_calculation": ["VASP, vdW-DF2 single point, 3 runs (3 atoms): from 31 s (4×4×4 k-mesh, spin-polarised, light settings) to 41 s (8×8×8 k-mesh) on 16 vCPUs (AMD EPYC), summing to 1.8 min.", "The learned potential PET-OMat, finite-difference Hessian to precondition DFT's relaxation (3 atoms): 8 s on 4 vCPUs (AMD EPYC).", "VASP, vdW-DF2 relaxation (3 atoms, 5×5×5 k-mesh, 3 steps): 45 s on 16 vCPUs (AMD EPYC).", "VASP, vdW-DF2 single point with band energies (3 atoms, 7×7×7 k-mesh, bands at 78 k-points): 37 s on 16 vCPUs (AMD EPYC).", "Together these used 51 vCPU-minutes."]}}